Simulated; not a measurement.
{"formula": "Na6I5Br", "space_group": "C2/m", "property": "Bader charges", "method": {"name": "r²SCAN+rVV10, with Bader's analysis of the density", "program": "our DFT code", "known_error": "In our tests on over 100 crystals, our DFT code's and VASP's mean charges of an element differed by 0.01 e in the median, and by about 0.3 e at most, in perchlorates, where our DFT code's match a calculation with all the electrons."}, "notes": ["A Bader charge is not an oxidation state: in a salt it's usually smaller, and in an alloy it also counts how the atoms share the space.", "Our own script averages the atoms' charges, and gives any maximum of the density on a bond between two like atoms of a non-metal or metalloid to those atoms.", "The values leave out spin–orbit coupling.", "The remaining notes are on the crystal's structure and ground state.", "The gap of a halide in r²SCAN+rVV10 is typically 25 to 35% too narrow, by our tests.", "With spin–orbit coupling a gap in r²SCAN+rVV10 is usually too narrow, so it needn't be nearer the real one than the gap without."], "structure": {"cell": {"a": 7.741, "b": 13.402, "c": 7.735, "beta": 109.5}, "sites": [["Na", "4i", 0.2613, 0, 0.7437], ["Na", "8j", 0.2409, 0.34, 0.743], ["I", "2a", 0, 0, 0], ["I", "4g", 0, 0.3319, 0], ["I", "4h", 0, 0.1666, 0.5], ["Br", "2d", 0, 0.5, 0.5]], "relaxed_in": "r²SCAN+rVV10", "starting_structure": "a calculated one from the Alexandria database"}, "values": {"mean_charges_e": {"Na": 0.87, "I": -0.86, "Br": -0.9}, "mean_basin_volumes_Å3": {"Na": 10.1, "I": 54.4, "Br": 45.8}}, "ground_state": {"method": "r²SCAN+rVV10", "program": "our DFT code", "energy_above_hull_meV_per_atom": 7, "magnetic_order": "none"}, "run_times": {"this_property": ["Our DFT code, r²SCAN+rVV10 single point with Bader charges (12 atoms, 5×5×5 k-mesh): 16 s on 16 vCPUs (Intel Xeon)."]}}